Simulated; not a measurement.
{"formula": "Y2ScPtAu2In3", "space_group": "Amm2", "property": "Mössbauer parameters", "of": {"nucleus": "197Au"}, "method": {"name": "r²SCAN", "program": "dft", "known_error": "Those of linear gold(I) were 11 to 38% too small, and those of square-planar gold(III) up to 1.9 mm/s off, most of all where the measured one is near zero."}, "notes": ["Spin–orbit coupling is left out, which can move the gradients at and beside Pt, Au and In. In our tests it moved some heavy elements' by next to nothing, and Bi's in Bi₂Se₃ by over half.", "The line was fitted to shifts from −1.47 to +2.45 mm/s, so one outside that range may be further off."], "structure": {"cell": {"a": 3.83, "b": 13.252, "c": 7.681}, "sites": [["Y", "4d", 0, 0.2004, 0], ["Sc", "2a", 0, 0, 0.4032], ["Pt", "2a", 0, 0, 0.7949], ["Au", "4e", 0.5, 0.162, 0.3017], ["In", "2b", 0.5, 0, 0.0609], ["In", "4e", 0.5, 0.1284, 0.6671]], "relaxed_in": "r²SCAN", "starting_structure": "a calculated one from the Open Quantum Materials Database"}, "values": {"sites": {"Au": {"isomer_shift_mm_per_s": null, "quadrupole_splitting_mm_per_s": 2.83, "Vzz_1e21_V_per_m2": 26.5, "asymmetry": 0.2, "Vzz_axis": "along a"}}}, "ground_state": {"method": "r²SCAN", "program": "dft", "energy_above_hull_meV_per_atom": 9, "magnetic_order": "none"}, "notes_on_the_results": {"notes": ["The parameters are for atoms at rest. Velocities are for the γ ray of 77.3 keV. The splitting has the sign of eQVzz, for the ground level's tabulated quadrupole moment Q of +547 mb (Stone, IAEA, INDC(NDS)-0833, 2021).", "At Au the isomer shift comes out as +5.21 mm/s.", "By Löwdin's projections in the DFT code, Au's d orbitals hold 9.56 electrons, and dxy + dx²−y² − (dxz + dyz)/2 − dz² is −0.02, with z along the axis of Vzz. These counts move charge from anions to cations, so they compare only between sites with like neighbours, and to about 0.03 electron. A positive imbalance makes Vzz more positive, but uneven p orbitals, which aren't counted, often outweigh it.", "The isomer shift is against a source in Pt, from the density at the nucleus by a straight line that is fitted to the measured shifts of 12 sites. It misses those by nearly a fifth of their range, so the shift isn't given as a value."]}, "run_times": {"this_property": ["r²SCAN single point with electric field gradients (9 atoms, 2,048 k-points): 5.4 min on 4 vCPUs (Intel Xeon).", "r²SCAN single point with electric field gradients on a coarser k-mesh as a check (9 atoms, 1,056 k-points): 2.2 min on 4 vCPUs (Intel Xeon).", "r²SCAN single point (9 atoms, 480 k-points): 59 s on 4 vCPUs (AMD EPYC).", "Together these used 34 vCPU-minutes."]}}